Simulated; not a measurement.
{"formula": "Cs2RbPdF6", "space_group": "I4/mmm", "property": "effective masses", "method": {"name": "r²SCAN without spin–orbit coupling or phonons, as the bare bands' conductivity masses, averaged over each edge's carriers at 300 K", "program": "The DFT code and BoltzTraP2 26.3.1"}, "notes": ["A carrier's mass is the harmonic mean over directions.", "The distance to the next band is the least at one k-point, among the states within 0.1 eV of the edge.", "The masses are averaged over magnetic domains.", "The moments are held in their order, which a real crystal may have lost at 300 K. Another order, even of nearly the same energy, can halve or double a heavy mass.", "Values are capped at 50 mₑ. A heavier mass is only rough, and the interpolation's noise can make it far too light.", "The remaining notes are on the crystal's structure and ground state.", "r²SCAN can choose the wrong magnetic order, or give one to a crystal that really has none."], "caution": "Some of these results are doubtful; see the notes after them.", "structure": {"cell": {"a": 6.497, "c": 9.636}, "sites": [["Cs", "4d", 0, 0.5, 0.25], ["Rb", "2a", 0, 0, 0], ["Pd", "2b", 0, 0, 0.5], ["F", "4e", 0, 0, 0.2737], ["F", "8h", 0.2864, 0.2864, 0]], "relaxed_in": "r²SCAN", "starting_structure": "a calculated one from the Materials Project"}, "values": {"electron_mass_mₑ": "over 50", "electron_masses_by_direction_mₑ": {"in the ab plane": 36, "along c": "over 50"}, "electron_density_of_states_mass_mₑ": 17, "effective_density_of_conduction_states_at_300_K_per_cm3": 1.8e+21, "distance_to_the_next_conduction_band_of_its_spin_eV": 0.5, "hole_mass_mₑ": "over 50", "hole_masses_by_direction_mₑ": {"in the ab plane": "over 50", "along c": "over 50"}, "hole_density_of_states_mass_mₑ": 27, "effective_density_of_valence_states_at_300_K_per_cm3": 3.5e+21, "distance_to_the_next_valence_band_of_its_spin_eV": 1.19}, "ground_state": {"method": "r²SCAN", "program": "dft", "energy_above_hull_meV_per_atom": 3, "magnetic_order": "antiferromagnetic"}, "notes_on_the_results": {"notes": ["Electrons: 36.5 mₑ in the ab plane and over 3300 along c, with a harmonic mean of 54. Their density-of-states mass, with all bands and valleys, is 17.0 mₑ. At the edge's own wavevector, the next band of its spin lies 0.57 eV higher. Among the states within 0.1 eV of the edge, that vertical distance falls to about 0.50 eV.", "Holes: 420 mₑ in the ab plane and 130 along c, with a harmonic mean of 240. Their density-of-states mass, with all bands and valleys, is 26.9 mₑ. At the edge's own wavevector, the next band of its spin lies 1.23 eV lower. Among the states within 0.1 eV of the edge, that vertical distance falls to about 1.19 eV.", "The gap of these bands, 1.16 eV, is well under HSE06's, 2.93, so their edges may be other states than the real ones, or have other shapes.", "The magnetic cell is twice as large as the crystal's primitive cell. That folds the bands, so the next band can be the same one, brought from another wavevector.", "A check of the slopes at some points suggests that the interpolation makes the holes about 9% too heavy.", "The remaining notes are on the crystal's structure and ground state.", "Learned potentials relaxed some other structures of this formula and put them higher, and DFT didn't calculate them, so one may still be lower.", "Without a U, the gap in r²SCAN of a compound with moments on an open d shell can be several times too narrow."], "on_the_method": {"known_error": "We have no test on magnets or on bands as narrow as its electrons' and holes', whose masses depend strongly on the functional, and whose real carriers often hop as small polarons."}}, "run_times": {"this_property": ["r²SCAN single point with band energies, 5 runs (20 atoms, 108 k-points, spin-polarised): from 21 s (bands at 1 k-point) to 3.4 min (bands at 320 k-points) on 16 vCPUs (Intel Xeon), summing to 7.5 min.", "BoltzTraP2, band interpolation and Boltzmann transport (20 atoms, 4 bands, 51 irreducible k-points): 2 s on 4 vCPUs (AMD EPYC).", "Together these used 2.0 vCPU-hours."]}}